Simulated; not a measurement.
{"series": "Ag on Mg's site in different crystals", "what_changes": "the host, in order of its band gap", "about": "These values are gathered from the members' own records, and the series may have further members that aren't given here. A pair of members is compared in the methods that have both. The methods disagree on it if two put it in opposite orders, each by more than any stated margin, and it's otherwise too close to tell if one is within that margin. Signs are counted likewise. A percentage is null where the mean size is within the margin. Agreement between methods doesn't show that they're right.", "quantities": [{"quantity": "the donor level, at which it stops being positive, in eV below the conduction-band bottom", "methods_and_checks": ["Each member is one guest atom in a supercell at one k-point, corrected for the cell's size, and usually by a larger cell in r²SCAN, which in narrow gaps has four. With VASP its structures were searched for in PBEsol and relaxed in r²SCAN, with rVV10 where that is named. The hybrids HSE06 and DD-RSH-CAM, in our DFT code, start mainly from those and from each other's, and r²SCAN's levels are set against HSE06's band edges, so the three aren't independent. Spin–orbit coupling is left out. Where an element has several sites, members may be on different ones. A value that isn't settled is left out, and the members' own records have further doubts. On 104 measured levels r²SCAN was 14% of the gap off on average, which passed our mark. It missed on 3d metals on a site and in Ge. On 105 measured levels HSE06 was 13% of the gap off on average, which passed our mark. It missed on 3d metals on a site, on interstitials and in Ge. On 98 measured levels DD-RSH-CAM was 16% of the gap off on average, which passed our mark. It missed on 3d metals on a site, on interstitials, in Ge, on single acceptors, on interstitial hydrogen and on 3d metals. The tests of the method as it's run here weren't blind: the calculation, and our rules for which values count, were refined after results on those cases had been seen, though nothing was fitted to them. In earlier blind tests against measurement, all three passed our mark on hydrogen and missed it on single donors, and r²SCAN passed it on 3d metals and missed it on single acceptors. A level in the gap is never negative, so the tally of signs says nothing here."], "members": [{"member": "MgZn7Se8 (F-43m)", "note": "None is counted, though there may be one, in r²SCAN.", "HSE06": 2.43, "DD-RSH-CAM": 2.92}, {"member": "MgZn3Se4 (P-43m)", "note": "None is counted, though there may be one, in r²SCAN.", "HSE06": 2.44, "DD-RSH-CAM": 2.9}, {"member": "Mg3CdTe4 (P-43m)", "note": "It isn't settled in r²SCAN+rVV10.", "HSE06": 2.62, "DD-RSH-CAM": 2.99}, {"member": "MgZnSe2 (P-4m2)", "note": "None is counted, though there may be one, in r²SCAN+rVV10.", "HSE06": 2.75, "DD-RSH-CAM": 3.28}, {"member": "MgZnO2 (Pmc2_1)", "r²SCAN": 2.78, "HSE06": 3.08, "DD-RSH-CAM": 3.79}, {"member": "MgAl2O4 (Fd-3m)", "r²SCAN": 5.53, "HSE06": 5.92, "DD-RSH-CAM": 6.94}], "agreement": {"margin": 0.05, "all methods": {"on_each_member's_sign": {"agree": 6, "disagree": 0}, "on_each_pair's_order": {"agree": 14, "disagree": 0, "too_close_to_tell": 1}}, "DD-RSH-CAM against HSE06": {"on_each_member's_sign": {"agree": 6, "disagree": 0}, "on_each_pair's_order": {"agree": 14, "disagree": 0, "too_close_to_tell": 1}, "mean_difference": 0.597, "mean_absolute_difference_as_percent_of_the_mean_size": 18.6, "mean_absolute_difference_in_changes_between_members_as_percent_of_their_mean_size": 20.7}, "r²SCAN against HSE06": {"on_each_member's_sign": {"agree": 2, "disagree": 0}, "on_each_pair's_order": {"agree": 1, "disagree": 0}, "mean_difference": -0.345, "mean_absolute_difference_as_percent_of_the_mean_size": 7.7, "mean_absolute_difference_in_changes_between_members_as_percent_of_their_mean_size": 3.2}}}, {"quantity": "the acceptor level, at which it turns negative, in eV above the valence-band top", "methods_and_checks": ["Each member is one guest atom in a supercell at one k-point, corrected for the cell's size, and usually by a larger cell in r²SCAN, which in narrow gaps has four. With VASP its structures were searched for in PBEsol and relaxed in r²SCAN, with rVV10 where that is named. The hybrids HSE06 and DD-RSH-CAM, in our DFT code, start mainly from those and from each other's, and r²SCAN's levels are set against HSE06's band edges, so the three aren't independent. Spin–orbit coupling is left out. Where an element has several sites, members may be on different ones. A value that isn't settled is left out, and the members' own records have further doubts. On 104 measured levels r²SCAN was 14% of the gap off on average, which passed our mark. It missed on 3d metals on a site and in Ge. On 105 measured levels HSE06 was 13% of the gap off on average, which passed our mark. It missed on 3d metals on a site, on interstitials and in Ge. On 98 measured levels DD-RSH-CAM was 16% of the gap off on average, which passed our mark. It missed on 3d metals on a site, on interstitials, in Ge, on single acceptors, on interstitial hydrogen and on 3d metals. The tests of the method as it's run here weren't blind: the calculation, and our rules for which values count, were refined after results on those cases had been seen, though nothing was fitted to them. In earlier blind tests against measurement, all three passed our mark on hydrogen and missed it on single donors, and r²SCAN passed it on 3d metals and missed it on single acceptors. A level in the gap is never negative, so the tally of signs says nothing here."], "members": [{"member": "MgZn7Se8 (F-43m)", "note": "It rests on a trapped carrier's orbital in r²SCAN.", "r²SCAN": 0.9, "HSE06": 0.64, "DD-RSH-CAM": 0.85}, {"member": "MgZn3Se4 (P-43m)", "note": "It rests on a trapped carrier's orbital in r²SCAN.", "r²SCAN": 0.93, "HSE06": 0.61, "DD-RSH-CAM": 0.84}, {"member": "Mg3CdTe4 (P-43m)", "note": "It rests on a trapped carrier's orbital in r²SCAN+rVV10.", "r²SCAN+rVV10": 0.88, "HSE06": 0.55, "DD-RSH-CAM": 0.73}, {"member": "MgZnSe2 (P-4m2)", "note": "It rests on a trapped carrier's orbital in r²SCAN+rVV10.", "r²SCAN+rVV10": 1.14, "HSE06": 0.75, "DD-RSH-CAM": 1.02}, {"member": "MgZnO2 (Pmc2_1)", "r²SCAN": 1.99, "HSE06": 1.73, "DD-RSH-CAM": 2.85}, {"member": "MgAl2O4 (Fd-3m)", "r²SCAN": 2.91, "HSE06": 2.58, "DD-RSH-CAM": 3.81}], "agreement": {"margin": 0.05, "all methods": {"on_each_member's_sign": {"agree": 6, "disagree": 0}, "on_each_pair's_order": {"agree": 14, "disagree": 0, "too_close_to_tell": 1}}, "DD-RSH-CAM against HSE06": {"on_each_member's_sign": {"agree": 6, "disagree": 0}, "on_each_pair's_order": {"agree": 14, "disagree": 0, "too_close_to_tell": 1}, "mean_difference": 0.54, "mean_absolute_difference_as_percent_of_the_mean_size": 47.2, "mean_absolute_difference_in_changes_between_members_as_percent_of_their_mean_size": 58.9}, "r²SCAN against HSE06": {"on_each_member's_sign": {"agree": 4, "disagree": 0}, "on_each_pair's_order": {"agree": 5, "disagree": 0, "too_close_to_tell": 1}, "mean_difference": 0.293, "mean_absolute_difference_as_percent_of_the_mean_size": 21.0, "mean_absolute_difference_in_changes_between_members_as_percent_of_their_mean_size": 3.9}, "r²SCAN+rVV10 against HSE06": {"on_each_member's_sign": {"agree": 2, "disagree": 0}, "on_each_pair's_order": {"agree": 1, "disagree": 0}, "mean_difference": 0.36, "mean_absolute_difference_as_percent_of_the_mean_size": 55.4, "mean_absolute_difference_in_changes_between_members_as_percent_of_their_mean_size": 30.0}}}, {"quantity": "formation energy from the elements at 0 K, with the Fermi level in mid-gap, in eV", "methods_and_checks": ["The guest comes from its element at 0 K, and any atom that it replaces returns to its own, so no compound limits their chemical potentials. The Fermi level is in the middle of HSE06's gap, and each method has its own lowest charge there. The elements have r²SCAN's structures and magnetic orders in each method, but for weak moments and moves worth under 0.05 eV, and any change that r²SCAN found in a larger supercell is added in each. Unless it's noted otherwise, the r²SCAN and rev-vdW-DF2 values are VASP's, shifted by our DFT code's difference from it on single points in r²SCAN. The HSE06 value comes from the same code and supercells as its levels, with no dispersion forces. The rev-vdW-DF2 value comes from single points in VASP on r²SCAN's structures and spins, at each charge within 0.5 eV of the lowest in r²SCAN. HSE06's and rev-vdW-DF2's formation energies haven't been checked against measurements."], "members": [{"member": "MgZn7Se8 (F-43m)", "r²SCAN": 3.09, "HSE06": 2.92, "rev-vdW-DF2": 2.98}, {"member": "MgZn3Se4 (P-43m)", "r²SCAN": 3.03, "HSE06": 2.84, "rev-vdW-DF2": 2.9}, {"member": "Mg3CdTe4 (P-43m)", "r²SCAN+rVV10": 2.29, "HSE06": 1.97, "rev-vdW-DF2": 2.09}, {"member": "MgZnSe2 (P-4m2)", "r²SCAN+rVV10": 3.12, "HSE06": 2.88, "rev-vdW-DF2": 2.96}, {"member": "MgZnO2 (Pmc2_1)", "note": "The charge in mid-gap is 0 in r²SCAN, −1 in HSE06, 0 in rev-vdW-DF2.", "r²SCAN": 6.74, "HSE06": 6.76, "rev-vdW-DF2": 6.66}, {"member": "MgAl2O4 (Fd-3m)", "r²SCAN": 6.86, "HSE06": 6.66, "rev-vdW-DF2": 6.8}], "agreement": {"margin": 0.1, "all methods": {"on_each_member's_sign": {"agree": 6, "disagree": 0}, "on_each_pair's_order": {"agree": 11, "disagree": 0, "too_close_to_tell": 4}}, "rev-vdW-DF2 against HSE06": {"on_each_member's_sign": {"agree": 6, "disagree": 0}, "on_each_pair's_order": {"agree": 11, "disagree": 0, "too_close_to_tell": 4}, "mean_difference": 0.06, "mean_absolute_difference_as_percent_of_the_mean_size": 2.3, "mean_absolute_difference_in_changes_between_members_as_percent_of_their_mean_size": 3.9}, "r²SCAN against HSE06": {"on_each_member's_sign": {"agree": 4, "disagree": 0}, "on_each_pair's_order": {"agree": 4, "disagree": 0, "too_close_to_tell": 2}, "mean_difference": 0.135, "mean_absolute_difference_as_percent_of_the_mean_size": 3.0, "mean_absolute_difference_in_changes_between_members_as_percent_of_their_mean_size": 4.4}, "r²SCAN+rVV10 against HSE06": {"on_each_member's_sign": {"agree": 2, "disagree": 0}, "on_each_pair's_order": {"agree": 1, "disagree": 0}, "mean_difference": 0.28, "mean_absolute_difference_as_percent_of_the_mean_size": 11.5, "mean_absolute_difference_in_changes_between_members_as_percent_of_their_mean_size": 8.8}}}]}